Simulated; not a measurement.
{"film": "MoSi2", "face": "tetragonal MoSi₂(112)", "precursor": "MoF6", "co_reactants": ["SiH4", "H2"], "about": "A calculated cycle of thermal atomic layer deposition (ALD), in growth on one face of the film itself, so it says nothing of nucleation on another material. Its values are calculated, and use a measurement only where they say so. The precursor and the process may never have been tried, and volatility wasn't calculated. * marks an adsorbed species, (g) a gas and (s) a solid. Formulas show which atoms are joined, and no multiple bonds.", "caveat": "In rev-vdW-DF2's tests of this slab with Cl, CO and an adatom, a finer k-mesh than the energies' moved an energy of adsorption by up to 0.02 eV (1.8%), a wider cell (where the site was the same) by 0.03 eV (2.3%), and more held layers by 0.09 eV (7.4%), where the percentages are of those energies' mean size. Its outer atoms shift off their symmetric places, in patterns that lie within 0.02 eV a cell of one another. The film is taken to be this form of the crystal, though it may grow in another, or be amorphous.", "series": ["Thermal ALD on tetragonal MoSi₂(112) with SiH4 and then H2, in which the metal's precursor changes", "Thermal ALD on tetragonal MoSi₂(112) from MoF6, in which the co-reactant changes", "Thermal ALD from MoF6 and SiH4 and then H2, in which the film or its face changes"], "conditions": "MoF6 at 10 Pa for 2 s, then SiH4 at 100 Pa for 10 s, then H2 at 100 Pa for 10 s, each followed by 5 s in vacuum.", "method": {"slab": "The slab was cut from the crystal at rev-vdW-DF2's lattice (a = 3.215, c = 7.867 Å), and is 8.3 Å thick, with its lowest 57% of atoms held and Si outermost. In rev-vdW-DF2 it had the lowest surface energy of 19 endings of 9 low-index faces that aren't polar, each in its smallest cell, at chemical potentials midway between those of the film's equilibria with its two neighbouring solids.", "dft": "Plane-wave PAW DFT in our DFT code. Each adsorbed fragment and each step was calculated alone on a slab about 11 to 14 Å wide. Learned potentials proposed poses and paths, and rev-vdW-DF2 gave the structures and the adsorbates' harmonic vibrations. r²SCAN+rVV10, optB88-vdW and RPBE are single points on those. optB88-vdW is close kin to rev-vdW-DF2, so their agreement shows little. RPBE has no dispersion, and can leave a molecule unbound on those structures, which acts as a false barrier to its landing, so its kinetics means little for bulky precursors.", "network": "The steps were listed by rule: the loss of each ligand, the scissions of small fragments, chosen transfers of H and of ligands, and the ways to volatile products. A step outside that list may be faster. A metal complex or silane that any of our cycles doses is taken only in the pose in which it lands, even where a step makes it on the face. Some have a form that is lower by 0.2 to about 2 eV, so such a step can be far too slow.", "rates": "Harmonic transition-state theory, on the adsorbates' own modes less a saddle's lowest, with those under 50 cm⁻¹ raised to that, and ideal gases with their full entropy. There's no tunnelling, and equivalent paths count once. Diffusion and a molecule's landing in its adsorbed state are assumed to have no barrier. An atom joins or leaves a solid, with no barrier, as a bare adatom. On a flat face a lone one usually lies well above the solid, so the last ligand may leave more easily at a real step or island. A metal atom can also do so with one of the face's O, as at a kink, and in a further run with one halogen. Either can give etching, which may or may not be real. Where DFT's layers of a compound film's own elements, or of Al or Zn, gather into islands, atoms also pass straight between those and the solids, which can speed etching as well as growth, though a step's values are a lone adatom's. Other atoms first have to leave theirs.", "simulation": "Our own mean-field rate equations, with 15 sites a nm² and nothing fitted to measurements, ran from the clean face for up to 100 cycles. Residues can go on building up for thousands, so even a growth that isn't marked as still changing may later fall, or stop. By-products never return, one with a metal, Si or B but no C or H leaves no faster than its vapour pressure in that functional allows (where it isn't also a reactant, and the calculated solids and 100 Pa of O2 can make it up; RPBE's is often many powers of ten above the others', and can give false etching), and the face keeps its structure. In a cycle, residues stay on top and block the face, and a solid that their chemical potentials favour is only noted. The precursor was also run by itself, on the steps that all its cycles on this face share, and once more with its metal's carbides, nitrides, oxides and phosphides free to grow and one atomic layer of the film within reach. Any carbon of its own can also become graphite, with no barrier, in a third such run, and in no other. In those three its own O, and its N except on a nitride, are crowded as its other fragments are. No other solid has a surface of its own, so the model can miss the growth of an oxide that ends a real window. The cycles ended sooner only where they repeated exactly, or were very slow to integrate. Any others are marked as still changing if their deposit varied by over 5% plus 0.005 atoms a nm² in the last 30, unless they swing. A swing's mean can depend on the time steps. The metal and each calculated compound of the film's two elements can grow, with no barrier to nucleation or to mixing, though a bare metal atom reaches a compound only through its pure solid, and one atomic layer of the earlier film can react in each cycle, or in the whole of a reactant's run by itself. Many windows rest on that depth. Si or B that nothing takes up stays adsorbed, so its dose limits itself by assumption. Bare foreign adatoms that are under 1e-20 a site name no solid, unless the face also holds islands of them, or bare carbon chains.", "crowding": "A fragment's binding weakens as in DFT's layers of it, or of one with the same two or more atoms other than H, and steeply beyond the densest, which a small cell can make too sharp for a large ligand. Any other, and NH3, is raised by the layer's spreading pressure times its van der Waals footprint, and if it's volatile by at most its binding. Any attraction in DFT's layers is left out, unless single atoms gather into islands. A gas with a calculated vapour pressure counts as volatile above 1e-4 Pa, a sharp switch that can itself start or stop the growth. Only this cycle's own layers lend their curves, so another cycle on this face may crowd the same fragment differently. A molecule that may lie on top of the layer takes almost no room, so one that evaporates slowly can pile up past a layer. A metal complex's saddle is raised as its reactants are, and any other by the mean of its two sides. There are no hydrogen bonds between unlike species, so NH3 and H2O are hindered too much. In 5678 of our rev-vdW-DF2 calculations of a fragment or a saddle in a layer of another, made after this rule was chosen, the mean rise was 0.52 eV, and 0.80 eV by this rule, whose mean error was 0.50 eV (77% of the rises' mean size). 40% of those layers were of O, CO, Cl or F, and 75% on pure metals. A full layer can jam, since a step's products need their whole size in it, which can give a false lack of growth. Growth can be very sensitive to those sizes: making one residue 7% smaller cut one cycle's a hundredfold, and giving fragments that differ only in H their own sizes, in place of one, moved some onsets by over 200 K, in several functionals alike. The model also assumes that H crowds only H, that bare metal atoms crowd only each other, that a co-reactant's own O, N, halogen, Si, B, Al or Zn species crowd only each other (but for O beside a halide or oxide precursor), and that all the rest crowd each other. In DFT's layers those groups do crowd each other. The assumption stands in for a real layer's defects and for reactions on top of it, so the groups' amounts can add up to more than a real face holds. One further run has a single group."}, "checks_against_measurements": ["This model missed our pass mark against published processes (70% of each outcome right, and temperatures within 50 K, better than guessing their median and 75% in order). So did an earlier version, whose cases guided its changes. It ran at its own doses, on flat faces, and is fitted to no case, but wasn't built blind to any. Growth counted, self-limited or not, at any temperature that the paper tried, unless one foreign solid stayed favoured. The figures are rev-vdW-DF2's. Its new cases are too few for a pass. Of 6 processes that grew the metal, it grew it in 3, but all of those are just old cases with one more dose. In 6 that grew an oxide or a nitride, it grew no metal, but nothing else either. For 7 precursors, its temperatures of decomposition were a mean 219 K from the published ones (42% of the absolute temperature; +162 K with its sign), or 120 K (23%; +40 K) if their carbon can become graphite, against 85 K for guessing their median. Many of the published ones are only upper bounds, and one is disputed. On the old cases, which are no test of the changes, it grew the metal in 19 of the 24 that did (RPBE in 4, and rev-vdW-DF2 in 2 if every adsorbate crowds every other), and wrongly in 3 of the 11 that didn't. It was off by 78 K (16%; +58 K) in 18 lowest reported temperatures of growth, against 47 K for guessing, and by 267 K (50%; +255 K) in 8 of decomposition, or 126 K (24%; +37 K) with graphite, against 86 K. Temperatures outside 50 to 650 °C count as those ends, and without graphite 9 of the 15 precursors didn't decompose below 650 °C. Most of the processes that grew the metal burn the ligands of Ru, Rh or Ir, and none confirms the model's growth from a chloride, or of a silicide or an aluminide.", "Against the tabulated enthalpies of 26 whole reactions of 12 precursors (halides, carbonyls and RuO₄), for each molecule of precursor, the mean absolute error was 1.57 eV (47% of the mean size) in rev-vdW-DF2, 1.59 (47%) in r²SCAN+rVV10, 1.94 (57%) in optB88-vdW and 1.76 (52%) in RPBE. Every one was too far uphill in every method, so the methods' spread doesn't show this error. VASP repeated three of them in all but RPBE, and was a further 0.05 to 0.36 eV uphill (2% to 13% of the error). In rev-vdW-DF2, 93 differences between them of over 0.3 eV (5.1 on average) were 15% off, and 95% had the right sign. So rev-vdW-DF2 missed our pass mark (0.5 eV and 15%). For 3 that burn two precursors' ligands, the mean absolute error was 5.53 eV (8.9% of the mean size) in rev-vdW-DF2, 4.46 (7.1%) in r²SCAN+rVV10, 5.67 (9.1%) in optB88-vdW and 4.88 (7.8%) in RPBE. So rev-vdW-DF2 missed our pass mark (the same).", "Against 15 barriers of small molecules on Ru, Rh, Ir and NiAl, derived from measurements (three are those of functionals that match molecular beams, one of them RPBE), the mean absolute error was 0.41 eV (46% of the mean size) in rev-vdW-DF2, 0.50 (55%) in r²SCAN+rVV10, 0.35 (39%) in optB88-vdW and 0.16 (18%) in RPBE. On average rev-vdW-DF2 put the 7 from the gas 0.56 eV (77%) too low, the 5 splittings on the surface 0.29 eV (31%) too low and the 3 recombinations 0.28 eV (22%) too high. In rev-vdW-DF2, 29 differences between them of over 0.2 eV (0.87 on average) were 58% off, and 86% had the right sign. So rev-vdW-DF2 missed our pass mark (0.2 eV and 25%, with differences under 50% off and 85% right in sign). RPBE met it. Trends between faces are barely tested. No measured case had a halogen, a precursor or a large ligand, or was on Mo or a silicide.", "Against 9 binding energies of H, O and small molecules on Ru, Rh and Ir, derived from measurements, the mean absolute error was 0.33 eV (29% of the mean size) in rev-vdW-DF2, 0.49 (43%) in r²SCAN+rVV10, 0.33 (29%) in optB88-vdW and 0.29 (25%) in RPBE. In rev-vdW-DF2, all of them were too strong. RPBE's error is mostly that of NH₃ and two alkanes, which it binds too weakly or not at all. In rev-vdW-DF2, 7 differences between them of over 0.2 eV (0.61 on average) were 25% off, and 100% had the right sign. So rev-vdW-DF2 missed our pass mark (0.2 eV and 25%, with differences under 50% off and 85% right in sign). Trends between faces are barely tested. No measured case had a halogen, a precursor or a large ligand, or was on Mo or a compound."], "this_network": {"fragments": 27, "steps": {"with a saddle": 31, "with no saddle on their lowest proposed path": 2, "with an estimated top": 3, "dropped, since a fragment of theirs falls apart by itself": 1}, "layers": 7}, "how_steps_are_given": "Each functional's list is the reaction energy and the barrier (electronic, in eV), and log10 of the rate constant per second at 200, 300 and 400 °C. All are for the bare face, and count from reactants that lie apart, so crowding changes them. A rate is the constant times each reactant's coverage, and a landing's is for one site at its dose's pressure. The bonds and the prefactor are rev-vdW-DF2's, and the prefactor goes with the electronic barrier at 300 °C. The lists of fastest steps rank only scissions, chosen transfers and desorption, and not additions or most other reverse steps, which may be faster.", "cycle": {"simulation": "rev-vdW-DF2's at 350 °C", "outcome": "self-limited growth; a dose converts or removes nearly all of the main solid within reach, so the amounts may depend on that assumed depth", "its last cycle's balance for each Mo atom, to two figures, without traces but with side reactions, which an endless supply of gas can make huge": "15 MoF6(g) + 7.6 SiH4(g) → MoSi2(s) + 14 MoF5(g) + 0.14 MoF4(g) + 4.6 SiF4(g) + 0.11 SiHF3(g) + 0.87 SiF2(g) + 15 H2(g)", "route": "One closed route along that cycle's net flows, for one unit of MoSi2. Others run beside it, so its net reaction needn't be the balance. On balance this route takes up no H2.", "net": {"reaction": "MoF6(g) + 7/2 SiH4(g) → MoSi2(s) + 3/2 SiF4(g) + 7 H2(g)", "electronic energy, and free energy at 200, 300 and 400 °C with each gas at 1 bar, in eV": {"rev-vdW-DF2": [-8.1, -10.16, -10.55, -10.95], "r²SCAN+rVV10": [-8.6, -10.66, -11.05, -11.45], "optB88-vdW": [-7.54, -9.59, -9.98, -10.39], "RPBE": [-7.21, -9.26, -9.65, -10.06]}, "agreement": "The functionals agree on the sign at 300 °C, where they differ by up to 1.40 eV, or 14% of its mean size.", "by_other_methods": {"about": "Enthalpy at 298 K, partly from measurement. The gases and the solid's free atoms are in each method, in Gaussians, with rev-vdW-DF2's vibrations. The atoms condense by their elements' measured enthalpies of sublimation (CRC Handbook, 2000), and a compound forms from its elements in rev-vdW-DF2. It has no spin–orbit coupling, whose lowering of a heavy atom would put deposition further downhill. No rate or simulation uses it. Against the tabulated enthalpies of 12 reductions of gaseous halides and oxides by H₂, the mean absolute error was 0.46 eV (20% of the mean size) in ωB97M-V, 0.55 (23%) in ωB97M(2) and 0.35 (15%) in CCSD(T). So ωB97M-V missed our pass mark (0.5 eV and 15%). On the 26 reactions by which the slabs' methods were checked, the mean absolute error was 0.72 eV (21% of the mean size) in ωB97M-V, 0.85 (25%) in ωB97M(2) and 0.32 (9.4%) in CCSD(T). On the 3 that burn ligands, the mean absolute error was 1.68 eV (2.7% of the mean size) in ωB97M-V, 1.68 (2.7%) in ωB97M(2) and 0.32 (2.1%) in CCSD(T) (on the 1 that gave a value). No scored case had Rh or Ir.", "enthalpy_at_25_°C_eV": {"CCSD(T)": -11.29, "ωB97M-V": -10.39, "ωB97M(2)": -10.0}}}, "doses": [{"dose": "MoF6", "sum": "MoF6(g) + 3/2 Si* → Mo(s) + 3/2 SiF4(g)", "steps": [{"step": "MoF6(g) → MoF6*", "rev-vdW-DF2": [-2.46, 0.0, 3.7, 3.7, 3.7], "r²SCAN+rVV10": [-3.16, 0.0, 3.7, 3.7, 3.7], "optB88-vdW": [-2.69, 0.0, 3.7, 3.7, 3.7], "RPBE": [-1.92, 0.0, 3.7, 3.7, 3.7]}, {"step": "MoF6* → MoF5* + F*", "rev-vdW-DF2": [-1.19, 9.2, 9.8, 10.2], "r²SCAN+rVV10": [-1.44, 0.43, 8.1, 8.9, 9.5], "optB88-vdW": [-1.14, 0.35, 9.0, 9.6, 10.1], "RPBE": [-0.88, 0.4, 8.5, 9.2, 9.7], "bonds_at_the_saddle": "Mo–F 3.31 Å", "log10_prefactor": 12.7}, {"step": "MoF5* → MoF4* + F*", "note": "In DFT further bonds parted beyond its top.", "rev-vdW-DF2": [-0.96, 0.16, 10.9, 11.2, 11.4], "r²SCAN+rVV10": [-0.97, 0.27, 9.8, 10.3, 10.6], "optB88-vdW": [-0.94, 0.16, 10.9, 11.2, 11.4], "RPBE": [-1.08, 0.19, 10.5, 10.9, 11.1], "bonds_at_the_saddle": "Mo–F 2.96 Å", "log10_prefactor": 12.6}, {"step": "MoF4* → MoF3* + F*", "rev-vdW-DF2": [-1.14, 0.09, 11.4, 11.6, 11.7], "r²SCAN+rVV10": [-0.86, 0.23, 9.9, 10.3, 10.6], "optB88-vdW": [-1.03, 0.1, 11.3, 11.5, 11.6], "RPBE": [-1.03, 0.24, 9.8, 10.3, 10.6], "bonds_at_the_saddle": "Mo–F 2.27 Å", "log10_prefactor": 12.3}, {"step": "MoF3* → MoF2* + F*", "note": "In DFT further bonds parted beyond its top.", "rev-vdW-DF2": [-0.35, 0.06, 12.3, 12.5, 12.5], "r²SCAN+rVV10": [-0.31, 0.1, 12.0, 12.1, 12.3], "optB88-vdW": [-0.5, 0.04, 12.5, 12.6, 12.7], "RPBE": [-0.39, 0.02, 12.8, 12.8, 12.8], "bonds_at_the_saddle": "Mo–F 2.65 Å", "log10_prefactor": 13.0}, {"step": "MoF2* → MoF* + F*", "note": "Its lowest proposed path had no saddle. Any further barrier is the height of a pose on that path over the lowest one.", "rev-vdW-DF2": [-2.16, 0.0, 13.0, 13.1, 13.1], "r²SCAN+rVV10": [-2.35, 0.0, 13.0, 13.1, 13.1], "optB88-vdW": [-2.0, 0.0, 13.0, 13.1, 13.1], "RPBE": [-2.42, 0.0, 13.0, 13.1, 13.1], "log10_prefactor": 13.1}, {"step": "MoF* → Mo* + F*", "rev-vdW-DF2": [0.08, 0.64, 5.5, 6.7, 7.5], "r²SCAN+rVV10": [0.02, 0.63, 5.7, 6.8, 7.6], "optB88-vdW": [0.08, 0.65, 5.4, 6.6, 7.4], "RPBE": [0.11, 0.72, 4.7, 6.0, 6.9], "bonds_at_the_saddle": "Mo–F 2.05 Å", "log10_prefactor": 12.3}, {"step": "Si* + F* → SiF*", "times": "3/2", "rev-vdW-DF2": [0.63, 1.27, -0.7, 1.7, 3.3], "r²SCAN+rVV10": [0.6, 1.49, -3.0, -0.2, 1.7], "optB88-vdW": [0.64, 1.28, -0.7, 1.7, 3.3], "RPBE": [0.65, 1.35, -1.5, 1.0, 2.8], "bonds_at_the_saddle": "F–Si 1.80 Å", "log10_prefactor": 12.9}, {"step": "SiF* + F* → SiF2*", "times": "3/2", "rev-vdW-DF2": [0.12, 0.74, 4.3, 5.7, 6.7], "r²SCAN+rVV10": [0.14, 0.79, 3.8, 5.3, 6.3], "optB88-vdW": [0.02, 0.74, 4.4, 5.7, 6.7], "RPBE": [0.19, 0.9, 2.6, 4.3, 5.5], "bonds_at_the_saddle": "Si–F 1.75 Å", "log10_prefactor": 12.2}, {"step": "SiF2* + F* → SiF3*", "times": "3/2", "rev-vdW-DF2": [-0.02, 0.38, 8.6, 9.3, 9.8], "r²SCAN+rVV10": [0.03, 0.45, 7.8, 8.6, 9.2], "optB88-vdW": [-0.07, 0.41, 8.2, 9.0, 9.5], "RPBE": [-0.19, 0.46, 7.7, 8.6, 9.2], "bonds_at_the_saddle": "F–Si 2.03 Å", "log10_prefactor": 12.6}, {"step": "SiF3* + F* → SiF4*", "times": "3/2", "note": "Its top is the highest of several saddles.", "rev-vdW-DF2": [0.97, 1.8, -6.9, -3.6, -1.3], "r²SCAN+rVV10": [1.02, 1.93, -8.3, -4.7, -2.2], "optB88-vdW": [0.98, 1.78, -6.8, -3.5, -1.1], "RPBE": [0.93, 2.09, -10.0, -6.1, -3.4], "bonds_at_the_saddle": "Si–F 1.79 Å", "log10_prefactor": 12.2}, {"step": "SiF4* → SiF4(g)", "times": "3/2", "rev-vdW-DF2": [0.22, 0.22, 13.0, 13.1, 13.1], "r²SCAN+rVV10": [0.26, 0.26, 12.5, 12.8, 13.0], "optB88-vdW": [0.29, 0.29, 12.3, 12.6, 12.8], "RPBE": [-0.08, 0.0, 13.0, 13.1, 13.1], "log10_prefactor": 15.0}, {"step": "Mo* → Mo(s)", "reaction_energy_eV": {"rev-vdW-DF2": -0.7, "r²SCAN+rVV10": -0.64, "optB88-vdW": -0.71, "RPBE": -0.48}}]}, {"dose": "SiH4", "sum": "Mo(s) + 7/2 SiH4(g) → MoSi2(s) + 7 H2(g) + 3/2 Si*", "steps": [{"step": "SiH4(g) → SiH4*", "times": "7/2", "rev-vdW-DF2": [-0.23, 0.0, 5.2, 5.1, 5.1], "r²SCAN+rVV10": [-0.22, 0.0, 5.2, 5.1, 5.1], "optB88-vdW": [-0.28, 0.0, 5.2, 5.1, 5.1], "RPBE": [0.1, 0.1, 3.1, 3.6, 3.9]}, {"step": "SiH4* → SiH3* + H*", "times": "7/2", "rev-vdW-DF2": [-1.08, 0.46, 6.4, 7.2, 7.7], "r²SCAN+rVV10": [-1.25, 0.39, 7.2, 7.8, 8.3], "optB88-vdW": [-1.06, 0.55, 5.5, 6.4, 7.0], "RPBE": [-1.09, 0.6, 5.0, 6.0, 6.7], "bonds_at_the_saddle": "Si–H 1.83 Å", "log10_prefactor": 11.2}, {"step": "SiH3* → SiH2* + H*", "times": "7/2", "rev-vdW-DF2": [-0.35, 0.28, 8.9, 9.3, 9.6], "r²SCAN+rVV10": [-0.47, 0.24, 9.2, 9.6, 9.9], "optB88-vdW": [-0.28, 0.4, 7.5, 8.2, 8.7], "RPBE": [-0.2, 0.49, 6.6, 7.4, 8.0], "bonds_at_the_saddle": "Si–H 1.99 Å", "log10_prefactor": 11.7}, {"step": "SiH2* → SiH* + H*", "times": "7/2", "rev-vdW-DF2": [-0.22, 0.57, 6.9, 7.9, 8.6], "r²SCAN+rVV10": [-0.29, 0.65, 6.1, 7.3, 8.1], "optB88-vdW": [-0.13, 0.63, 6.4, 7.4, 8.2], "RPBE": [-0.25, 0.64, 6.2, 7.3, 8.1], "bonds_at_the_saddle": "Si–H 2.00 Å", "log10_prefactor": 13.0}, {"step": "SiH* → Si* + H*", "times": "7/2", "rev-vdW-DF2": [-0.4, 0.44, 8.8, 9.6, 10.1], "r²SCAN+rVV10": [-0.34, 0.53, 7.9, 8.8, 9.5], "optB88-vdW": [-0.42, 0.46, 8.6, 9.4, 10.0], "RPBE": [-0.44, 0.44, 8.8, 9.6, 10.1], "bonds_at_the_saddle": "Si–H 1.57 Å", "log10_prefactor": 13.4}, {"step": "1/2 Mo(s) + Si* → 1/2 MoSi2(s)", "times": "2", "reaction_energy_eV": {"rev-vdW-DF2": -0.72, "r²SCAN+rVV10": -0.85, "optB88-vdW": -0.66, "RPBE": -0.72}}, {"step": "2 H* → H2*", "times": "7", "rev-vdW-DF2": [0.98, 1.68, -3.9, -0.9, 1.2], "r²SCAN+rVV10": [1.19, 1.86, -5.8, -2.5, -0.1], "optB88-vdW": [1.0, 1.76, -4.7, -1.6, 0.6], "RPBE": [0.97, 1.75, -4.6, -1.5, 0.7], "bonds_at_the_saddle": "H–H 0.95 Å", "log10_prefactor": 13.8}, {"step": "H2* → H2(g)", "times": "7", "rev-vdW-DF2": [0.06, 0.06, 11.5, 11.4, 11.4], "r²SCAN+rVV10": [0.06, 0.06, 11.5, 11.5, 11.4], "optB88-vdW": [0.08, 0.08, 11.3, 11.3, 11.2], "RPBE": [-0.02, 0.0, 12.3, 12.1, 12.0], "log10_prefactor": 12.0}]}]}, "competing_reactions": {"fastest_steps_of_each_reactant_and_ligand": {"MoF6*": [{"step": "MoF6* → MoF5* + F*", "values": "as above"}, {"step": "MoF6* + SiH3* → MoF5* + SiH3F*", "note": "Its top is the highest of several saddles.", "rev-vdW-DF2": [-0.08, -5.0, -2.0, 0.1], "r²SCAN+rVV10": [-0.17, 1.85, -7.5, -4.1, -1.7], "optB88-vdW": [-0.03, 1.62, -5.0, -2.1, 0.1], "RPBE": [0.28, 1.68, -5.7, -2.6, -0.4], "bonds_at_the_saddle": "Mo–F 2.19 Å, F–Si 1.79 Å", "log10_prefactor": 12.2}, {"step": "MoF6* → MoF6(g)", "rev-vdW-DF2": [2.46, 2.46, -10.7, -6.3, -3.2], "r²SCAN+rVV10": [3.16, 3.16, -18.1, -12.4, -8.4], "optB88-vdW": [2.69, 2.69, -13.1, -8.3, -4.9], "RPBE": [1.92, 1.92, -4.9, -1.5, 0.8], "log10_prefactor": 15.3}], "SiH4*": [{"step": "SiH4* → SiH4(g)", "rev-vdW-DF2": [0.23, 0.23, 11.5, 11.7, 11.8], "r²SCAN+rVV10": [0.22, 0.22, 11.5, 11.8, 11.9], "optB88-vdW": [0.28, 0.28, 11.0, 11.3, 11.5], "RPBE": [-0.1, 0.0, 13.0, 13.1, 13.1], "log10_prefactor": 13.7}, {"step": "SiH4* → SiH3* + H*", "values": "as above"}, {"step": "SiH4* + F* → SiH3* + HF*", "rev-vdW-DF2": [0.9, 1.93, -8.2, -4.8, -2.4], "r²SCAN+rVV10": [0.94, 2.02, -9.2, -5.6, -3.1], "optB88-vdW": [0.99, 2.05, -9.5, -5.9, -3.3], "RPBE": [0.83, 2.05, -9.5, -5.9, -3.3], "bonds_at_the_saddle": "Si–H 1.87 Å, H–F 1.26 Å", "log10_prefactor": 12.1}], "H2*": [{"step": "H2* → H2(g)", "values": "as above"}, {"step": "H2* → 2 H*", "rev-vdW-DF2": [-0.98, 0.7, 3.0, 4.2, 4.9], "r²SCAN+rVV10": [-1.19, 0.66, 3.4, 4.5, 5.2], "optB88-vdW": [-1.0, 0.76, 2.4, 3.6, 4.5], "RPBE": [-0.97, 0.78, 2.2, 3.4, 4.3], "bonds_at_the_saddle": "H–H 0.95 Å", "log10_prefactor": 10.3}, {"step": "H2* + F* → HF* + H*", "rev-vdW-DF2": [1.0, 1.67, -8.0, -5.0, -2.9], "r²SCAN+rVV10": [1.0, 1.72, -8.5, -5.4, -3.3], "optB88-vdW": [1.06, 1.75, -8.8, -5.7, -3.5], "RPBE": [0.95, 1.78, -9.2, -6.0, -3.8], "bonds_at_the_saddle": "H–H 0.99 Å, H–F 1.23 Å", "log10_prefactor": 9.7}]}, "the_precursor_alone": {"about": "One dose and purge of the precursor on the clean face at 400 °C, in rev-vdW-DF2's simulation.", "gases_given_off_less_taken_up_per_nm2": {"MoF6(g)": -42, "MoF5(g)": 38, "SiF4(g)": 10, "MoF4(g)": 0.79}, "left_on_each_nm2": {"F*": 19}, "one_of_its_routes": "MoF6(g) → MoF5(g) + F*", "steps": [{"step": "MoF6(g) → MoF6*", "values": "as above"}, {"step": "MoF6* → MoF5* + F*", "values": "as above"}, {"step": "MoF5* → MoF5(g)", "rev-vdW-DF2": [2.75, 2.75, -10.2, -5.3, -1.9], "r²SCAN+rVV10": [3.41, 3.41, -17.3, -11.1, -6.8], "optB88-vdW": [2.87, 2.87, -11.5, -6.4, -2.8], "RPBE": [1.73, 1.73, 0.6, 3.7, 5.8], "log10_prefactor": 18.9}]}, "by_thermodynamics": {"about": "Each reactant's most favourable overall reaction by itself or with the film, whatever its rate, among the calculated solids and this network's gases, by rev-vdW-DF2's free energy at 300 °C.", "MoF6": {"reaction": "3/2 MoSi2(s) + MoF6(g) → 1/2 Mo5Si3(s) + 3/2 SiF4(g)", "electronic energy, and free energy at 200, 300 and 400 °C with each gas at 1 bar, in eV": {"rev-vdW-DF2": [-5.4, -5.75, -5.83, -5.9], "r²SCAN+rVV10": [-5.92, -6.27, -6.35, -6.42], "optB88-vdW": [-5.6, -5.95, -6.03, -6.1], "RPBE": [-5.25, -5.61, -5.68, -5.76]}, "agreement": "The functionals agree on the sign at 300 °C, where they differ by up to 0.67 eV, or 11% of its mean size."}, "SiH4": {"reaction": "SiH4(g) → Si(s) + 2 H2(g)", "electronic energy, and free energy at 200, 300 and 400 °C with each gas at 1 bar, in eV": {"rev-vdW-DF2": [-0.24, -0.74, -0.84, -0.94], "r²SCAN+rVV10": [-0.18, -0.69, -0.78, -0.88], "optB88-vdW": [-0.2, -0.7, -0.8, -0.9], "RPBE": [0.0, -0.51, -0.6, -0.7]}, "agreement": "The functionals agree on the sign at 300 °C, where they differ by up to 0.24 eV, or 32% of its mean size."}, "H2": "none"}, "decomposition_in_the_gas": {"method": "Single points in Gaussian bases in our DFT code, on PBE0-D3(BJ) structures, for the single steps that a search with the learned potential OrbMol-v2 found likeliest. Saddles have transition-state theory's rates, and bonds that break without one a ceiling, from rejoining at every collision. The rates are for 10 Pa of the vapour in 100 Pa of N2, and are forward ones alone, so less is lost where the products rejoin. Surfaces, chains and routes of several steps aren't counted, and can be far faster. Against 5 measured rates of silanes' and aluminium alkyls' eliminations at high pressure, the rates were off by a mean factor of 18.1 in ωB97M-V, 19.8 in PBE0-D3(BJ) and 86.0 in r²SCAN-D4. As free-energy barriers, in ωB97M-V, 8 differences between them of over 0.2 eV (0.68 on average) were 29% off, and 100% had the right sign. So ωB97M-V missed our pass mark (tenfold, with differences under 50% off and 85% right in sign). No transition metal's rate was checked, nor the slowing at low pressure. These rates aren't in the simulation.", "MoF6": {"fastest_at_400_°C": "MoF6 → MoF5 + F", "log10 of a ceiling on the calculated channels' forward rate per second at 200, 300 and 400 °C": {"ωB97M-V": [-19.4, -12.8, -8.2], "PBE0-D3(BJ)": [-20.0, -13.2, -8.6], "r²SCAN-D4": [-26.0, -18.2, -12.8], "ωB97M(2)": [-21.4, -14.5, -9.6], "CCSD(T)": [-19.9, -13.2, -8.6]}}, "SiH4": {"fastest_at_400_°C": "SiH4 → SiH2 + H2", "doubts": ["This molecule is one of the check's. At 837 °C and high pressure, ωB97M-V's rate for single molecules is 7.4 times too slow."], "log10 of the calculated channels' forward rate per second at 200, 300 and 400 °C": {"ωB97M-V": [-13.9, -9.4, -6.3], "PBE0-D3(BJ)": [-14.8, -10.2, -6.9], "r²SCAN-D4": [-15.2, -10.5, -7.2], "ωB97M(2)": [-14.9, -10.2, -7.0], "CCSD(T)": [-14.4, -9.8, -6.7]}}, "H2": {"fastest_at_400_°C": "H2 → 2 H", "log10 of a ceiling on the calculated channels' forward rate per second at 200, 300 and 400 °C": {"ωB97M-V": [-39.8, -31.6, -25.8], "PBE0-D3(BJ)": [-38.0, -30.1, -24.5], "r²SCAN-D4": [-39.4, -31.3, -25.6], "ωB97M(2)": [-39.8, -31.6, -25.8], "CCSD(T)": [-40.2, -31.9, -26.1]}}}}, "simulated_growth": {"about": "Simulated every 25 °C. Growth is the metal's atoms a nm² in the last cycle, and counts from 0.15. It's unlimited, as in chemical vapour deposition, if it's over 30 or if a dose of the precursor by itself still deposits over a quarter as much after 200 to 1,900 s of it, on the shared steps, which lack any traps or routes that this cycle's add. That deposit may then still be changing, by tenfold or more. What one reactant deposits otherwise is named at about that share, and etching is a net loss of the metal. Such rates assume an endless supply of gas. Self-limited growth needn't be saturated, since the cycle may clear the residues that stop a reactant by itself. A window is where growth is self-limited, the metal's share of the deposit is within 9 at.% of the film's, the precursor doesn't go on depositing with its residues, and no foreign solid is named. One is named only if it's favoured at the end of every dose (in unlimited growth, of the precursor's), among the elements and the incomplete set of compounds, nearly all binary, that were calculated. The face also has to hold over one atom a nm² of each of its foreign elements, even if only in whole ligands, so a solid may be favoured within a window too. Of several, the one that gains most for each of its atoms is named, though another may be more stable. All four functionals put every checked deposition from a halide, a carbonyl or RuO4 too far uphill, by about half of its enthalpy's mean size, so a lack of growth, or etching, may be false even where they agree.", "doubt": "In rev-vdW-DF2 at 250 to 400 °C a dose converts or removes nearly all of the main solid in the one layer within reach, so with a deeper reach it might go on. Near or below the simulated amounts of F* and Si*, DFT's layers rebuild the face or react, so their saturation is unsure, and a real face may go on reacting. Whether rev-vdW-DF2 has a window rests on which adsorbates are assumed to crowd each other.", "rev-vdW-DF2": {"°C": [100, 150, 200, 250, 300, 350, 400], "Mo in a cycle": [0, 0, 0.91, 1.8, 2.6, 3.8, 4.3], "Si in a cycle": [-0.013, 0, 0.31, 0.94, 5.3, 7.7, 8.7], "Mo from the precursor alone": [0, 0, 0, 0, 0, 0, 0], "still_changing_in_the_last_cycle": "100 and 150 °C", "where_the_film_loses_almost_only_Si,_which_can't_last": "50 to 75 and 125 °C", "at_150_°C_where_the_cycles_give_no_growth": {"left_on_each_nm2": {"F*": 17, "H*": 9.6, "SiF3*": 1.1}, "most_limiting_step": "SiF3* + F* → SiF4*, in the dose and purge of MoF6. Its barrier on the bare face is 1.80 eV. Made ten times faster both ways, it raises the growth a few cycles later from 8.1e-08 to 0.00059, the most of 28 tried that pile up no residue. Over the last 20 of 200 more cycles the mean growth is 0.00058 with that haste, and 6.8e-08 without."}}, "r²SCAN+rVV10": {"outcomes": {"50 to 75 °C": "no growth of MoSi2, with solid MoF3 favoured", "100 to 175 °C": "no growth of MoSi2", "200 to 275 °C": "self-limited growth, off the film's composition", "300 °C": "self-limited growth, off the film's composition; a dose converts or removes nearly all of the main solid within reach, so the amounts may depend on that assumed depth", "325 to 650 °C": "self-limited growth; a dose converts or removes nearly all of the main solid within reach, so the amounts may depend on that assumed depth"}, "°C": [100, 150, 200, 250, 300, 350, 400], "Mo in a cycle": [0, 0, 0.27, 1.6, 2.0, 2.4, 3.8], "Si in a cycle": [-0.021, -0.0073, 0.027, 0.88, 2.4, 4.9, 7.5], "Mo from the precursor alone": [0, 0, 0, 0, 0, 0, 0], "still_changing_in_the_last_cycle": "125 °C", "where_the_film_loses_almost_only_Si,_which_can't_last": "100 and 150 to 175 °C", "at_175_°C_where_the_cycles_give_no_growth": {"left_on_each_nm2": {"F*": 18, "H*": 9.7, "SiF3*": 2.0}, "most_limiting_step": "SiF3* + F* → SiF4*, in the dose and purge of MoF6. Its barrier on the bare face is 1.93 eV. Made ten times faster both ways, it raises the growth a few cycles later from 4.4e-06 to 0.016, the most of 27 tried that pile up no residue. Over the last 20 of 200 more cycles the mean growth is 0.0037 with that haste, and 3.8e-06 without."}}, "optB88-vdW": {"outcomes": {"50 to 175 °C": "no growth of MoSi2", "200 to 275 °C": "self-limited growth, off the film's composition", "300 °C": "self-limited growth, off the film's composition; a dose converts or removes nearly all of the main solid within reach, so the amounts may depend on that assumed depth", "325 to 650 °C": "self-limited growth; a dose converts or removes nearly all of the main solid within reach, so the amounts may depend on that assumed depth"}, "°C": [100, 150, 200, 250, 300, 350, 400], "Mo in a cycle": [0, 0, 0.27, 1.4, 2.0, 3.6, 4.6], "Si in a cycle": [-0.011, 0, 0, 0.48, 2.0, 7.2, 9.2], "Mo from the precursor alone": [0, 0, 0, 0, 0, 0, 0], "still_changing_in_the_last_cycle": "125 °C", "where_the_film_loses_almost_only_Si,_which_can't_last": "50 to 100 °C", "at_175_°C_where_the_cycles_give_no_growth": {"left_on_each_nm2": {"F*": 18, "H*": 9.3, "SiF3*": 0.082}}}, "RPBE": {"outcomes": {"50 to 375 °C": "no growth of MoSi2", "400 to 475 °C": "etching", "500 to 650 °C": "etching; a dose converts or removes nearly all of the main solid within reach, so the amounts may depend on that assumed depth"}, "°C": [100, 150, 200, 250, 300, 350, 400], "Mo in a cycle": [0, 0, 0, 0, 0, 0, -0.31], "Si in a cycle": [0, -0.051, 0, -0.0081, -0.077, -0.0098, -0.61], "Mo from the precursor alone": [0, 0, 0, 0, 0, 0, 0], "still_changing_in_the_last_cycle": "100, 150 and 300 °C", "where_the_film_loses_almost_only_Si,_which_can't_last": "75, 125, 175 and 250 to 275 °C", "at_375_°C_where_the_cycles_give_no_growth": {"left_on_each_nm2": {"F*": 13, "H*": 0.31}}}, "rev-vdW-DF2, if every adsorbate crowds every other": {"50 to 275 °C": "no growth of MoSi2", "300 to 325 °C": "no growth of MoSi2, with solid MoF3 favoured", "350 to 375 °C": "no growth of MoSi2", "400 °C": "no growth of MoSi2, with solid MoF3 favoured", "425 °C": "no growth of MoSi2", "450 to 475 °C": "self-limited growth", "500 to 625 °C": "no growth of MoSi2", "650 °C": "etching"}, "rev-vdW-DF2, if a metal atom can join or leave the film with one halogen, as at a kink": {"50 to 150 °C": "no growth of MoSi2", "175 to 225 °C": "self-limited growth, off the film's composition", "250 to 275 °C": "self-limited growth, off the film's composition; a dose converts or removes nearly all of the main solid within reach, so the amounts may depend on that assumed depth", "300 to 650 °C": "self-limited growth; a dose converts or removes nearly all of the main solid within reach, so the amounts may depend on that assumed depth"}}, "one_simulated_cycle": {"about": "Cycle 4 of rev-vdW-DF2's simulation at 350 °C, on each nm². Only the largest amounts are given.", "doses": [{"dose": "MoF6", "gases_given_off_less_taken_up": {"MoF6(g)": -59, "MoF5(g)": 55, "SiF4(g)": 16, "MoF4(g)": 0.52, "HF(g)": 0.14, "H2(g)": 0.07}, "left_after_its_purge": {"F*": 16, "H*": 0.22}, "change_in_solids": {"MoSi2(s)": -5.0, "Mo(s)": 4.3, "Mo3Si(s)": 1.5}}, {"dose": "SiH4", "gases_given_off_less_taken_up": {"H2(g)": 58, "SiH4(g)": -29, "SiF2(g)": 3.3, "SiF4(g)": 1.9, "SiHF3(g)": 0.4, "HF(g)": 0.015, "SiH2F2(g)": 0.007}, "left_after_its_purge": {"Si*": 7.3, "F*": 0.93, "H*": 0.47}, "change_in_solids": {"MoSi2(s)": 8.8, "Mo(s)": -4.3, "Mo3Si(s)": -1.5}}, {"dose": "H2", "gases_given_off_less_taken_up": {"SiF2(g)": 0.034, "H2(g)": -0.015}, "left_after_its_purge": {"Si*": 7.3, "F*": 0.86, "H*": 0.5}, "change_in_solids": {}}]}, "simulated_window_up_to_400_°C": {"rev-vdW-DF2": "300 to 400 °C", "r²SCAN+rVV10": "325 to 400 °C", "optB88-vdW": "325 to 400 °C", "RPBE": "none", "agreement": "The functionals disagree on whether there is one.", "rev-vdW-DF2, if every adsorbate crowds every other": "none", "rev-vdW-DF2, if a metal atom can join or leave the film with one halogen, as at a kink": "300 to 400 °C", "caveat": "Within rev-vdW-DF2's window, a long dose of the precursor by itself favours solid MoF3. It might go on decomposing on that solid, which the model can't show, so a real window may end far lower.", "self-limited growth, without the window's other conditions": {"rev-vdW-DF2": "175 to 400 °C", "r²SCAN+rVV10": "200 to 400 °C", "optB88-vdW": "200 to 400 °C", "RPBE": "none"}}}